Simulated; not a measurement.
{"formula": "Mg2GaPN4", "space_group": "Pmn2_1", "property": "point defect", "of": {"defect": "Ga on Mg's site"}, "method": {"name": "HSE06 supercell at one k-point, with the atoms held where r²SCAN left them after a search in PBEsol, and corrected for its size", "program": "VASP 6.6.1, with our DFT code for the band gap and the permittivities, and pydefect 0.10.1 for the correction", "known_error": "This sort of defect wasn't checked systematically, but donors' levels deeper than 0.1 eV were 0.3 eV from measured ones on average, and anion vacancies' 0.5 eV."}, "notes": ["Charges from +1 to −1 were calculated, in a supercell of 64 atoms whose images lie 9.8 Å apart. There, at one mean-value k-point, away from Γ, VASP relaxed twelve defect structures with PBEsol, and then, with r²SCAN, the best at each charge that the defect held. A relaxation stops, often at its first step in the second functional, once it is predicted to gain under 4 meV more in the first or 8 meV in the second, and that gain is counted. One that runs out of steps may have up to 50 meV left. The size correction (after Kumagai and Oba) uses a static permittivity of 7.3 to 9.7 by axis.", "Only the nearest neighbours are listed, so longer bonds may be left out.", "The remaining notes are on the crystal's structure and ground state.", "The gap in r²SCAN is typically 20 to 30% too narrow, by our tests."], "caution": "Some of these results are doubtful; see the notes after them.", "values": {"host_band_gap_eV": 4.05, "stable_charges": null, "transition_levels": [{"charges": "+1/-1", "above_valence_band_eV": null, "below_conduction_band_eV": null}]}, "structure": {"cell": {"a": 6.144, "b": 5.633, "c": 5.075}, "sites": [["Mg", "4b", 0.2479, 0.171, 0], ["Ga", "2a", 0, 0.3542, 0.4933], ["P", "2a", 0, 0.6644, 0.9904], ["N", "2a", 0, 0.3924, 0.1112], ["N", "2a", 0, 0.6553, 0.667], ["N", "4b", 0.2226, 0.8126, 0.089]], "relaxed_in": "r²SCAN", "starting_structure": "a calculated one from the Alexandria database"}, "ground_state": {"method": "r²SCAN", "program": "our DFT code", "energy_above_hull_meV_per_atom": 34, "magnetic_order": "none"}, "notes_on_the_results": {"notes": ["VASP then ran HSE06 on two of the defect's structures and on the perfect cell, with the atoms held. Those are the states that were stable in r²SCAN or might become so, and the hybrid hasn't tested any other charge. The valence-band top is the perfect cell's highest level, moved by r²SCAN's step from its k-point to the true top, and the gap of 4.0 eV is HSE06's by our DFT code.", "As the Fermi level rises through the gap, the defect's charge seems to go from +1 to −1. (+1/−1) isn't settled: at a charge of 0, the search for a trapped electron found only one that has at most a quarter of its orbital on any one atom, and whose depth this method can't give. Whatever that state's energy, the charges +1 and −1 cross 3.79 eV above the valence-band top and 0.26 eV below the conduction-band bottom, so the donor level is at least that deep. The charge of −1 may not be stable at all, since the state at a charge of 0 may lie lower.", "Counting from the valence-band top, the study from r²SCAN's energies, in the same gap, has (+1/−1) unsettled at 3.77 eV.", "At a charge of +1, it has 4 N at 1.94 to 2.00 Å, where Mg had 4 N at 2.02 to 2.10 Å. At a charge of −1, it has 4 N at 1.93 to 2.31 Å, where Mg had 4 N at 2.02 to 2.10 Å, and lies 0.4 Å off the site, and one N atom has moved 1.1 Å off its site.", "HSE06 often makes so wide a gap too narrow, by a few tenths of an eV or, in the widest, by over 2 eV, so levels may lie further from one edge or both than is given, and one just inside the true gap may be missed."]}, "run_times": {"this_property": ["Our DFT code, r²SCAN single point (16 atoms, 54 k-points): 19 s on 4 vCPUs (Intel Xeon Platinum 8375C).", "Our DFT code, HSE06 single point with band energies (16 atoms, 36 k-points, bands at 1 k-point): 40 s on 16 vCPUs (AMD EPYC).", "Our DFT code, r²SCAN single point with band energies (16 atoms, 108 k-points, bands at 4 k-points): 10 s on 4 vCPUs (Intel Xeon 6975P-C).", "Our DFT code, r²SCAN DFPT Γ-point phonons, permittivity and Born charges with their ground state (16 atoms, 54 k-points, further k-points of its own for the field's response): 47 s on 16 vCPUs (AMD EPYC).", "pydefect, finite-size charge corrections, 19 runs: 2 to 3 s each on 4 vCPUs (AMD EPYC), summing to 50 s.", "Its runs, timed or not, include those on the perfect crystal, and the semilocal search for the defect's structures."]}}